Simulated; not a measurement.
{"formula": "Ti3Zn3O", "space_group": "Fd-3m", "property": "plasma frequency and Fermi velocity", "method": {"name": "r²SCAN", "program": "The DFT code and BoltzTraP2 26.3.1", "known_error": "In our tests on 28 metals, its plasma frequencies missed the measured ones by 13% in the median and were mostly too high, most of all in the magnets Fe and FeSn, at 1.7 and 2.6 times the measured."}, "notes": ["BoltzTraP2 interpolated the bands from 145 irreducible k-points. The sums over the Fermi surface are at 300 K, without spin–orbit coupling. The plasma frequency is Drude's, unscreened. All electrons are taken to have one mean free path λ, which isn't calculated. Correlations that make electrons heavier are left out."], "structure": {"origin_choice": 2, "cell": {"a": 11.398}, "sites": [["Ti", "48f", 0.4446, 0.125, 0.125], ["Zn", "16c", 0, 0, 0], ["Zn", "32e", 0.2093, 0.2093, 0.2093], ["O", "16d", 0.5, 0.5, 0.5]], "relaxed_in": "r²SCAN", "starting_structure": "a calculated one from the Alexandria database"}, "values": {"plasma_frequency_eV": 2.05, "rms_fermi_velocity_1e5_m_per_s": 1.78, "resistivity_times_mean_free_path_1e-16_ohm_m2": 22.7}, "ground_state": {"method": "r²SCAN", "program": "dft", "energy_above_hull_meV_per_atom": 0, "magnetic_order": "none"}, "notes_on_the_results": {"notes": ["On their own k-mesh, these sums have 0.67 states per eV and atom at the Fermi level."]}, "run_times": {"this_property": ["r²SCAN single point with band energies, 7 runs (28 atoms, 5×5×5 k-mesh): from 10 s (bands at 16 k-points) to 64 s (bands at 320 k-points) on 16 vCPUs (AMD EPYC), summing to 4.1 min.", "BoltzTraP2, band interpolation and Boltzmann transport, 4 runs (28 atoms, 12 bands): from 3 s (16 irreducible k-points) to 7 s (145 irreducible k-points) on 4 vCPUs (Intel Xeon), summing to 16 s.", "Together these used 67 vCPU-minutes."]}}